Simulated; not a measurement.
{"formula": "Ba2YAg5S6", "space_group": "C2/m", "property": "quasiparticle band gap", "method": {"name": "G₀W₀ from r²SCAN with the DFT code's correction for the incomplete basis, without phonons or spin–orbit coupling, but for the values that name the coupling", "program": "The DFT code, with the basis correction from", "known_error": "In our tests on 29 compounds of Ag, G₀W₀ from r²SCAN with the basis correction and the self-energy's diagonal alone missed 16 measured band gaps by 0.2 eV on average (by 7% in the median) and by 0.4 at worst, and was too wide in 4 and too narrow in 12. It lay from 0.27 eV below to 0.70 eV above the 13 measured optical gaps, which excitons can lower, and differed from them by 9% in the median. Spin–orbit coupling was included in those tests."}, "notes": ["For the gap with spin–orbit coupling, each band edge is moved as the coupling moves it in r²SCAN.", "Excitons absorb light below this gap: by some tens of meV in a covalent semiconductor, by up to several tenths of an eV in an oxide, and by 1 to 4 eV where molecular ions or separate groups, such as NO₂⁻ or VO₄³⁻, hold them.", "Coordinates of k are in the reciprocal axes of the conventional cell."], "caution": "Some of these results are doubtful; see the notes after them.", "values": {"band_gap_eV": 2.68, "gap_type": "direct, or nearly so", "valence_top_at": "Γ", "conduction_bottom_at": "Γ", "least_direct_gap_eV": 2.68, "numerical_error_eV": 0.25, "quasiparticle_weight_at_valence_top": 0.76, "quasiparticle_weight_at_conduction_bottom": 0.8, "gap_between_the_same_states_in_r²SCAN_eV": 1.85, "gap_between_the_same_states_with_bare_exchange_eV": 8.7, "band_gap_with_spin_orbit_eV": 2.68, "least_direct_gap_with_spin_orbit_eV": 2.68}, "structure": {"cell": {"a": 13.945, "b": 4.183, "c": 11.222, "beta": 95.14}, "sites": [["Ag", "2a", 0, 0, 0], ["Ag", "4i", 0.0185, 0, 0.2521], ["Ag", "4i", 0.3558, 0, 0.0421], ["Ba", "4i", 0.2537, 0, 0.7036], ["Y", "2d", 0, 0.5, 0.5], ["S", "4i", 0.1253, 0, 0.4527], ["S", "4i", 0.1586, 0, 0.1007], ["S", "4i", 0.4126, 0, 0.2674]], "relaxed_in": "r²SCAN", "starting_structure": "a calculated one from the Materials Project"}, "ground_state": {"method": "r²SCAN", "program": "dft", "energy_above_hull_meV_per_atom": 0, "band_gap_eV": 1.63, "magnetic_order": "none"}, "notes_on_the_results": {"notes": ["Other k-points, in another valley or along a flat band, lie so near an edge in energy that whether the gap is direct is too close to tell.", "In r²SCAN the conduction-band bottom is at the zone-boundary point k = (1, 0, −0.5), where G₀W₀'s band is too near its own bottom to tell which is lower.", "In r²SCAN, G₀W₀'s two edge states lie 0.22 eV farther apart than r²SCAN's own band edges.", "On 24 k-points, with the screening and the empty bands cut off at 100 eV, G₀W₀'s gap is an unconverged 2.42 eV between the final edge states. Extrapolating the mesh, from 10 and 24 points, changes that by 0.00 eV. The DFT code's own correction for the incomplete basis, taken from two further runs on that finer mesh, one without it and one with it and with the program's own choice of bands and screening cutoff, changes it by +0.26 eV. The numerical error is about ±0.25 eV, mostly from the basis. The basis's share of that error isn't measured for this crystal, but is taken as 40% of the correction, and at least 0.25 eV.", "The compact d levels of Ag converge very slowly with the basis in GW, so where they form a band edge, the gap rests on the DFT code's correction for that basis, and may be off by a few tenths of an eV.", "Spin–orbit coupling changes r²SCAN's gap by under 0.02 eV.", "As is usual, this G₀W₀ takes only the self-energy's diagonal, and linearises the quasiparticle equation. The weights Z are from the runs without the basis correction.", "The DFT code gives the quasiparticle levels and their correction for the basis, and our own scripts extrapolate them in k-points and interpolate them onto a denser mesh of k-points."]}, "run_times": {"this_property": ["G₀W₀@r²SCAN quasiparticle energies with their ground state (14 atoms, 10 k-points, 821 bands, 100 eV screening cutoff): 4.3 min on 4 vCPUs (AMD EPYC).", "G₀W₀@r²SCAN quasiparticle energies with their ground state (14 atoms, 24 k-points, 821 bands, 100 eV screening cutoff): 9.6 min on 16 vCPUs (AMD EPYC).", "r²SCAN single point with band energies (14 atoms, 36 k-points, bands at 6 k-points): 17 s on 4 vCPUs (Intel Xeon).", "G₀W₀@r²SCAN quasiparticle energies without the basis correction, with their ground state (14 atoms, 24 k-points, 821 bands, 100 eV screening cutoff): 95 s on 4 vCPUs (Intel Xeon).", "G₀W₀@r²SCAN quasiparticle energies with the basis correction, with their ground state (14 atoms, 24 k-points, 495 bands, 100 eV screening cutoff): 80 s on 4 vCPUs (Intel Xeon).", "r²SCAN+SOC single point with band energies (14 atoms, 36 k-points, with a search for the band edges): 6.8 min on 16 vCPUs (Intel Xeon).", "Together these used 4.9 vCPU-hours."]}}